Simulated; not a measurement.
{"what": "Modifying a surface, as before an etch: OH replaced by F, on hydroxylated MgO(111), with 13.1 bridging OH per nm²", "coverage": "12 exchanges in the cell, which is 13.1 per nm², or 1 for each (1×1) cell of the unreconstructed face", "series": "The coverage changes, through 1, 3, 6, 9 and 12 in the cell.", "method": "Plane-wave PAW DFT in our DFT code, with a smooth cutoff centred on 570 eV, a Γ-centred 2×2 mesh, a dipole correction, and Gaussian smearing of 0.02 eV, extrapolated to zero. Slabs and gases were relaxed in r²SCAN+rVV10. RPBE, rev-vdW-DF2 and HSE06 are single points on the r²SCAN+rVV10 structures and lattice, and of those only rev-vdW-DF2 has dispersion. The cell keeps the untreated lattice, so a modified layer can be strained. Energies have no zero-point, thermal or spin–orbit terms, and none is a barrier. Each slab's energy had a search for lower electronic states, spin-polarised ones included (a lighter one in HSE06). Each gas is the lowest of a few shapes, in each functional's own lowest spin, which needn't be the measured ground state.", "starting_surface": "Mg₃₆H₂₄O₄₈, over 91.5 Å². The slab was cut from the bulk crystal, with 3 layers of Mg, of which the lowest is held. Both its outer planes are of OH.", "search": "Basin hopping with short anneals, on the learned potentials PET-MAD-XS and PET-MAD-S (1.6), which have no spin, tried 38,588 structures, with the added atoms on the surface, in its bonds and beneath it. The lowest structures with other added elements were also tried here, first on a learned potential. The surface's own atoms could move, but none was added or lost beyond the exchange, which fixes only the net composition. A structure didn't count if a molecule had come off (but for a hydride that hydrogen bonds hold), if two like added atoms had bonded, if one lay among the held atoms, or if it stood over 6 Å above the starting top. DFT calculated 7 of them and relaxed 2, with PET-MAD-S choosing the optimiser's steps. The lowest in this cell needn't be the real surface's form, nor one that it can reach.", "known_errors": "This surface's values haven't been checked against measurements. On elemental metals, r²SCAN+rVV10 overbound 14 measured adatoms by a mean 12% of their bonds (0.41 eV), and RPBE erred by 5%. Against nine measured enthalpies of reactions among main-group gases, the bare electronic energies were off by a mean 2% (0.16 eV) in r²SCAN+rVV10, 8% in RPBE, 5% in rev-vdW-DF2 and 2% in HSE06. Against four of tungsten's fluorides, which also lack spin–orbit coupling, r²SCAN+rVV10 overbound by a mean 7% (0.9 eV). Removal energies haven't been checked against measurements, and aren't etch rates. They can jump by several eV between coverages, with how well the hole heals. Of about 1,600 whose remaining atoms another calculation also reached, a fifth were over 10% lower with the rest in its lowest known form. RPBE's removal energies can be far below the others'. In one test each on Si, TiN and HfO₂, relaxing the slabs in RPBE at its own volume raised them by 1, 5 and 19% (up to 0.65 eV), which closed under a fifth of that difference. A second search, twice as hard and from another seed, ended over 0.05 eV a cell above or below the first in 3 of 78 plain overlayers, and in 33 of 76 rebuilt layers. Those 33 differed by a median 3% of the mean reaction energy (0.04 eV), and four by over 10%. On the same structures and one k-point, VASP differed from our DFT code by a mean 0.7% in both 173 reaction energies (0.01 eV) and 100 removal energies (0.03 eV).", "lowest_structure_in_r²SCAN+rVV10": "The added atoms lie on the surface, and break none of its back bonds.", "reaction_energies_eV (negative is downhill)": [{"reaction": "OH(surface) + HF(g) → F(surface) + H₂O(g)", "mean_from_the_starting_surface": {"r²SCAN+rVV10": -0.68, "RPBE": -0.77, "rev-vdW-DF2": -0.66, "HSE06": -0.7}, "methods_on_its_sign": "they agree", "mean_from_9_to_12_in_the_cell": {"r²SCAN+rVV10": -0.44, "RPBE": -0.52, "rev-vdW-DF2": -0.41, "HSE06": -0.45}}, {"reaction": "OH(surface) + 1/2 F₂(g) → F(surface) + 1/2 O₂(g) + 1/2 H₂(g)", "mean_from_the_starting_surface": {"r²SCAN+rVV10": -1.01, "RPBE": -1.11, "rev-vdW-DF2": -0.94, "HSE06": -0.99}, "methods_on_its_sign": "they agree"}], "taking_off_an_atom": {"about": "The energy to take one atom of the surface into the gas, alone or with ligands from within 5 Å. PET-MAD-S ranked up to 12 unlike atoms that have enough within that reach, mostly with only their own and the nearest others, and DFT relaxed what the easiest of those left behind. That had no further search, so each value is an upper bound on its reaction's energy in this cell. A lone atom was taken from a modified site. Bonds and moves are net changes, since a like atom can drop into the hole. Only these products were tried.", "from_this_surface": [{"leaves_as": "MgF₂(g)", "its_unpaired_electrons_in_r²SCAN+rVV10": 0, "energy_eV": {"r²SCAN+rVV10": 7.11, "RPBE": 5.07, "rev-vdW-DF2": 6.26, "HSE06": 6.22}, "methods_on_the_sign": "they agree", "bonds_cut": {"Mg–O": 3, "Mg–F": 5}, "its_ligands": "It had 2 of its 2 ligands already.", "atoms_tried": 1, "largest_move_of_the_rest_Å": 0.17}]}, "the_modified_layer": {"about": "All in r²SCAN+rVV10, as means over each group. For the surface's own atoms, two numbers are the values before and after the modification. Bonds are judged by distance. A back bond joins two of the starting surface's atoms, other than H and terminal groups, and counts as broken once it's 25% longer or another atom has gone into it. ICOHP (more negative for a stronger covalent bond, and not a bond energy) and the bond order ICOBI come from our DFT code's own, still provisional projection, and compare only between bonds of the same elements. Bader's charges are left out where their basins are in doubt. Löwdin's depend on the projection, and show only trends. An H on an anion can lie near enough to Mg to count as bonded to it, here and in the removals, which is only a contact.", "added_atoms": [{"atoms": "12 F, bonded to 3 Mg", "height_over_those_Å": 0.96, "Bader_charge_e": -0.9, "Löwdin_charge_e": -0.77, "F–Mg": {"length_Å": 1.964, "ICOHP_eV": -1.32, "ICOBI": 0.11}}], "lowest_and_highest_added_atom_over_the_starting_top_Å": [-1.06, -1.06], "mean_distance_to_the_nearest_like_added_atom_Å": {"F": 2.97}, "the_surface's_atoms": [{"atoms": "12 Mg, bonded to 3 F of the added atoms", "rise_Å": 0.0, "Bader_charge_e": [1.75, 1.76], "change_of_Löwdin_charge_e": 0.04, "back_bonds_an_atom": {"before": 6.0, "kept": 3.0, "lost_in_the_exchange": 3.0}, "kept_back_bonds": {"to": "O", "length_Å": [2.102, 2.1], "ICOHP_eV": [-1.35, -1.3], "ICOBI": [0.134, 0.135]}}], "broken_back_bonds_in_the_cell": 0}, "levels_eV": {"about": "The edges are the highest filled and lowest empty levels on the mesh, from the vacuum over the top face. The whole slab's are often states of its untreated back, so the upper half's take only levels with a third or more of their weight above about the starting slab's middle, and can jump by 1 eV or more as a level crosses that share. They are a thin slab's, which may be surface states, and aren't the bulk's ionisation energy or electron affinity.", "edges": {"r²SCAN+rVV10": {"before": {"whole_slab": [-3.83, -0.58], "upper_half": [-3.83, -0.58]}, "after": {"whole_slab": [-8.11, -4.81], "upper_half": [-8.11, "none near the gap"]}}, "HSE06": {"before": {"whole_slab": [-4.51, -0.66], "upper_half": [-4.51, -0.66]}, "after": {"whole_slab": [-8.94, -5.04], "upper_half": [-8.94, "none near the gap"]}}}, "rise_of_the_vacuum_level_over_the_held_atoms'_potential": {"r²SCAN+rVV10": 4.26, "RPBE": 4.06, "rev-vdW-DF2": 4.12, "HSE06": 4.4}}, "other_structures": {"others_that_r²SCAN+rVV10_relaxed_to_within_0.01_to_0.2_eV_a_cell": 0, "some_with_other_sites_or_bonds (which needn't be the next lowest)": [{"r²SCAN+rVV10_energy_above_this_one_eV_a_cell": 2.25, "added_atoms": "11 F bonded to 3 Mg; 1 F bonded to 6 Mg, with at least one of those over 0.6 Å above it. Broken bonds of the surface's own: 0."}]}, "structure": {"about": "Relaxed in r²SCAN+rVV10, in Cartesian Å, and without its 60 deepest atoms.", "cell": [[10.276, 0.0, 0.0], [-5.138, 8.899, 0.0], [0.0, 0.0, 28.0]], "added": ["F 8.56 2.96 9.84", "F 3.42 8.90 9.84", "F 5.99 4.45 9.84", "F 0.86 7.41 9.84", "F 5.99 7.41 9.84", "F 3.42 5.93 9.84", "F 5.99 1.48 9.84", "F -1.71 5.93 9.84", "F -1.71 8.90 9.84", "F 0.86 1.48 9.84", "F 3.42 2.96 9.84", "F 0.86 4.45 9.84"], "others": ["Mg 4.28 4.45 8.88", "Mg 9.42 1.48 8.88", "Mg -0.86 4.45 8.88", "Mg 6.85 5.93 8.88", "Mg -0.86 7.41 8.88", "Mg -3.43 8.90 8.88", "Mg 1.71 5.93 8.88", "Mg 4.28 7.41 8.88", "Mg 1.71 8.90 8.88", "Mg 6.85 2.96 8.88", "Mg 4.28 1.48 8.88", "Mg 1.71 2.96 8.88", "O 7.71 4.45 7.66", "O 7.71 1.48 7.66", "O -2.57 7.41 7.66", "O 5.14 8.90 7.66", "O 0.00 2.96 7.66", "O 0.00 5.93 7.66", "O 2.57 1.48 7.66", "O 2.57 4.45 7.66", "O 2.57 7.41 7.66", "O 0.00 8.90 7.66", "O 5.14 5.93 7.66", "O 5.14 2.96 7.66"]}, "beyond_DFT": {"method": "The RPA is exact exchange and the random-phase approximation's correlation on PBEsol's orbitals, in our DFT code, as single points without spin on the r²SCAN+rVV10 structures, and rSE adds renormalised single excitations. The slabs have one shifted k-point, or 2×2 where that needed a large correction, and 10 Å or more of vacuum, and the response a cutoff of 200 eV, with our DFT code's own corrections for the mesh and that cutoff. A 2×2 mesh moved three such energies by at most 2%, and six with large corrections by 1 to 22% (about 0.02 eV at most). 400 eV moved three on Si(100) by about 1%. These values haven't been checked against measurements.", "k_mesh": "1×1", "reaction": "OH(surface) + HF(g) → F(surface) + H₂O(g)", "mean_from_the_starting_surface_eV": {"RPA": -0.68, "RPA+rSE": -0.69}}, "run_times": ["r²SCAN+rVV10 relaxation of the starting surface in our DFT code, with other functionals' single points (108 atoms): 1,101 s on 16 vCPUs (Intel Xeon).", "r²SCAN+rVV10 relaxations of a gas in our DFT code, with other functionals' single points, 6 runs (2 to 3 atoms): 29 to 1,851 s each on 8 vCPUs (AMD EPYC, Intel Xeon).", "relaxations with the treatment undone, on the learned potential PET-MAD-S (1.6): 150 s on 16 vCPUs (Intel Xeon).", "HSE06 single points in our DFT code, from r²SCAN+rVV10's states (108 atoms): 706 s on 32 vCPUs (AMD EPYC 9755).", "basin hopping on the learned potentials PET-MAD-XS and PET-MAD-S (1.6), 2 runs (96 atoms): 1,886 to 2,806 s each on 16 vCPUs (AMD EPYC, Intel Xeon).", "r²SCAN+rVV10 relaxations of a coverage's candidates in our DFT code, with other functionals' single points (96 atoms): 533 s on 16 vCPUs (AMD EPYC).", "relaxations with a learned potential, and not DFT, 2 runs (96 atoms): 2 to 4 s each on one shared H100.", "r²SCAN+rVV10 relaxations of the surfaces that products leave behind, in our DFT code, with other functionals' single points (93 atoms): 217 s on 16 vCPUs (AMD EPYC).", "HSE06 single points in our DFT code, from r²SCAN+rVV10's states (96 atoms): 50 s on one H100.", "the RPA on PBEsol's orbitals, in our DFT code, 3 runs (3 to 108 atoms): 14 to 41 s each on one H100.", "the RPA on PBEsol's orbitals, in our DFT code (2 atoms): 10 s on one H200."]}